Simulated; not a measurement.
{"formula": "BaIrSi", "space_group": "P4/nmm", "property": "one free layer's structure and bands, and the energy to peel it off the crystal", "method": {"name": "r²SCAN+rVV10", "program": "dft", "known_error": "In our tests its exfoliation energies lay within the wide scatter of measurements for three crystals and 35% under the one measurement for a fourth, and of gapless layers only graphene has been compared, whose work function it put 0.3 eV too low."}, "notes": ["Those differ slightly, which adds to the error of any difference between the runs, and can by itself fail a check.", "The layer's values leave out spin–orbit coupling.", "The layer was relaxed with about 14 Å of vacuum between its images, keeping its symmetry, and wasn't tested for distortions or unstable vibrations. Its cell is converged to about 0.3% by its stress, with any steps made between relaxations in fixed cells.", "The space group and the ground state are the bulk crystal's, as are the sizes of the errors in the later notes, though their warnings about the method hold for the layer too."], "caution": "Some of these results are doubtful; see the notes after them.", "values": {"exfoliation_energy_meV_per_Å2": 39.4, "exfoliation_energy_meV_per_atom": 111, "layer_band_gap_eV": 0.0, "layer_states_at_fermi_level_per_eV_per_atom": 1.0, "layer_work_function_eV": 2.48, "layer_magnetic_order": null, "layer_thickness_between_outermost_nuclei_Å": 5.65, "layer_strain_when_freed_percent": 0.0, "layer_spacing_in_the_crystal_Å": 9.8, "shortest_contact_between_layers_Å": 4.98}, "structure": {"free_layer": {"layer_group_in_its_standard_setting": "p4/nmm", "cell": {"a": 4.111, "b": 4.111, "gamma": 90.0}, "columns": ["element", "x", "y", "height_Å"], "atoms": [["Ba", 0.5, 0.5, -2.824], ["Ba", 0.0, 0.0, 2.824], ["Ir", 0.0, 0.5, 0.0], ["Ir", 0.5, 0.0, 0.0], ["Si", 0.0, 0.0, -1.216], ["Si", 0.5, 0.5, 1.216]], "relaxed_in": "r²SCAN+rVV10"}, "bulk_crystal": {"origin_choice": 2, "cell": {"a": 4.111, "c": 9.796}, "sites": [["Ba", "2c", 0.25, 0.25, 0.2937], ["Ir", "2a", 0.75, 0.25, 0], ["Si", "2c", 0.25, 0.25, 0.8767]], "relaxed_in": "r²SCAN+rVV10", "starting_structure": "a calculated one from the Open Quantum Materials Database"}}, "ground_state": {"method": "r²SCAN+rVV10", "program": "dft", "energy_above_hull_meV_per_atom": 0, "magnetic_order": "ferromagnetic", "kind_of_order_is_decided_in_this_method": false}, "notes_on_the_results": {"notes": ["The crystal's moments died in the free layer, and its values are without them. But its runs passed through a lower state on the way, so it may well be magnetic, and no order is given.", "The shortest contact between the crystal's layers is Ba–Ba, which may be partly a chemical bond, unlike those in the van der Waals crystals of our tests.", "The remaining notes are on the crystal's structure and ground state.", "The magnetic order is undecided, since a rougher run with opposed spins, which are slight within the atomic spheres, ended near or below parallel spins and wasn't followed up. DFT often gives a metal weak moments that the real one lacks, so this one's may not be real.", "The moments vanish in a run with spin–orbit coupling, so the magnetic order that is given may exist only without it."]}, "run_times": {"this_property": ["r²SCAN+rVV10 single point, 2 runs (6 atoms, 1,372 k-points, spin-polarised): 16 to 29 s each on 16 vCPUs (AMD EPYC).", "r²SCAN+rVV10 single point, 3 runs (6 atoms, 196 k-points, spin-polarised, cell with vacuum): 97 s to 2.5 min each on 4 vCPUs (AMD EPYC), summing to 5.8 min.", "r²SCAN+rVV10 relaxation in a fixed cell (6 atoms, 196 k-points, spin-polarised, cell with vacuum, 5 steps): 60 s on 16 vCPUs (AMD EPYC).", "r²SCAN+rVV10 single point with band energies (6 atoms, 196 k-points, bands at 96 k-points, cell with vacuum): 11 s on 16 vCPUs (AMD EPYC).", "Together these used 54 vCPU-minutes."]}}